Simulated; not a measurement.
{"formula": "ZnMnTeO6", "space_group": "P-31c", "property": "orbital make-up of the electronic states", "method": {"name": "r²SCAN+U (U = 1.7 eV on Mn), with Löwdin's projections of the states", "program": "our DFT code", "known_error": "In our tests on eleven compounds of Cr to Ni, VASP's U, which acts on other orbitals than our DFT code's, gave the d states 1 to 9 points more of the valence edge, in one made the lowest empty state another band's, and moved the d states' centre up by up to 0.4 eV and the anion's p down by up to 0.6 in the five where those were compared, while another choice of orbitals often changes a share by 10 to 60% of itself."}, "notes": ["Our DFT code projects the states on free atoms' orbitals, made orthogonal by Löwdin's method, and our own script averages over energy, so counts and shares are approximate.", "A shell's centre is the mean energy of the middle 80% of its filled states, over all its element's atoms, and its marks are the means around their 10% and 90% points. Its count includes its share of the bonds, so a formally empty shell has one too.", "What a shell has below the lowest energy that is counted, as in the 2s bands of N, O and F, is left out, so its count can be short.", "In our tests against measurement (in arXiv:1505.05245 and arXiv:2007.11150), r²SCAN put the d states of Zn and Cd 1.6 to 3.2 eV too high.", "Energies are from the valence-band top, and states are counted down to −12 eV, or −17 for Zn 3d and Te 5s. A shell may have gaps between its marks, so its centre is a mean and needn't be a level. Weight in a distant band can pull a mark far out, and the centre too.", "The U lowers the filled states of the shell that it acts on and raises the empty ones, so these figures depend on its size.", "The shares of the highest filled and the lowest empty state are means over any states that are degenerate with them. Those within 0.3 eV can differ, since a flatter band nearby can outweigh that state.", "The rest of the states lies in shells that aren't named, such as most elements' outer s, or in no orbital, as between the atoms. Most metals' empty p shells aren't projected on, so their neighbours' counts and shares take in part of that weight.", "These states are calculated without spin–orbit coupling, which would split Te 5p.", "The remaining notes are on the crystal's structure and ground state.", "In our tests on oxides, the gap in r²SCAN with a U missed measured ones by 0.5 eV on average, and was about as often too wide as too narrow.", "r²SCAN+U can choose the wrong magnetic order, or give one to a crystal that really has none."], "structure": {"cell": {"a": 4.981, "c": 8.979}, "sites": [["Zn", "2b", 0, 0, 0], ["Mn", "2c", "1/3", "2/3", 0.25], ["Te", "2d", "2/3", "1/3", 0.25], ["O", "12i", 0.0042, 0.3584, 0.1342]], "relaxed_in": "r²SCAN+U (U = 1.7 eV on Mn)", "starting_structure": "a calculated one from the Alexandria database"}, "values": {"filled_shells": {"Zn 3d": {"electrons_per_atom": 9.9, "centre_eV": -4.11, "lower_mark_eV": -5.1, "upper_mark_eV": -2.3}, "Mn 3d": {"electrons_per_atom": 4.8, "centre_eV": -3.75, "lower_mark_eV": -6.1, "upper_mark_eV": -1.1}, "Te 5s": {"electrons_per_atom": 0.7, "centre_eV": -9.49, "lower_mark_eV": -9.7, "upper_mark_eV": -6.8}, "Te 5p": {"electrons_per_atom": 1.2, "centre_eV": -5.47, "lower_mark_eV": -6.5, "upper_mark_eV": -2.9}, "O 2p": {"electrons_per_atom": 5.0, "centre_eV": -2.73, "lower_mark_eV": -5.9, "upper_mark_eV": -0.5}}, "shares_within_0.3_eV_of_the_valence_band_top_percent": {"O 2p": 91, "Mn 3d": 6, "Zn 3d": 2, "the rest": 1}, "shares_within_0.3_eV_of_the_conduction_band_bottom_percent": {"Mn 3d": 53, "O 2p": 35, "Te 5p": 2, "Te 5s": 1, "the rest": 9}, "shares_of_the_highest_filled_state_percent": {"O 2p": 87, "Mn 3d": 11, "Zn 3d": 1, "the rest": 1}, "shares_of_the_lowest_empty_state_percent": {"Mn 3d": 58, "O 2p": 27, "Te 5p": 3, "Te 5s": 1, "the rest": 11}}, "ground_state": {"method": "r²SCAN+U", "program": "our DFT code", "energy_above_hull_meV_per_atom": 0, "magnetic_order": "antiferromagnetic"}, "run_times": {"this_property": ["Our DFT code, r²SCAN+U single point with density of states (36 atoms, 45 k-points, 539-point k-mesh for the density of states, spin-polarised): 2.3 min on 16 vCPUs (AMD EPYC)."]}}